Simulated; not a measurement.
{"formula": "Ba3CeMnS6", "space_group": "R-3c", "property": "orbital make-up of the electronic states", "method": {"name": "r²SCAN+rVV10, with Löwdin's projections of the states", "program": "our DFT code", "known_error": "In our tests on 61 crystals, our DFT code and VASP agreed within 0.05 eV on a centre and 1 point on a share nine times in ten, but another choice of orbitals often changes a share by 10 to 60% of itself, and typically moves a centre by 0.1 eV, or by 0.3 for an early metal's d and 0.7 for a metal's p."}, "notes": ["Our DFT code projects the states on free atoms' orbitals, made orthogonal by Löwdin's method, and our own script averages over energy, so counts and shares are approximate.", "A shell's centre is the mean energy of the middle 80% of its filled states, over all its element's atoms, and its marks are the means around their 10% and 90% points. Its count includes its share of the bonds, so a formally empty shell has one too.", "Energies are from the valence-band top, and states are counted down to −12 eV, or −17 for Ba 5p, Ce 5d and S 3p. A shell may have gaps between its marks, so its centre is a mean and needn't be a level. Weight in a distant band can pull a mark far out, and the centre too.", "The shares of the highest filled and the lowest empty state are means over any states that are degenerate with them. Those within 0.3 eV can differ, since a flatter band nearby can outweigh that state.", "The rest of the states lies in shells that aren't named, such as most elements' outer s, or in no orbital, as between the atoms. Most metals' empty p shells aren't projected on, so their neighbours' counts and shares take in part of that weight.", "The empty d shell of Ba is projected on for the shares, and not for the counts.", "The d shells of Ba and Ce are wide enough to take in part of the neighbours' states, so their weight in the filled states can be too high.", "These states are calculated without spin–orbit coupling, which would split Ba 5p and Ce 4f.", "The remaining notes are on the crystal's structure and ground state.", "r²SCAN leaves the 4f electron of trivalent Ce at the Fermi level, which can make an insulator a metal. A partly filled 4f shell has several states in r²SCAN, and a calculation can end in one that is up to 0.1 eV per atom above the lowest.", "Beside the open 4f shell of trivalent Ce, Eu or Yb, the gap in r²SCAN+rVV10 usually opens at the 4f levels, and was 4 to 8 times too narrow in our tests on five oxides.", "r²SCAN+rVV10 can choose the wrong magnetic order, or give one to a crystal that really has none."], "caution": "The crystal's structure or ground state is in some doubt; see the notes after the results.", "values": {"filled_shells": {"Ba 5p": {"electrons_per_atom": 6.0, "centre_eV": -12.87, "lower_mark_eV": -13.7, "upper_mark_eV": -11.7}, "Ce 5d": {"electrons_per_atom": 2.2, "centre_eV": null, "lower_mark_eV": null, "upper_mark_eV": -2.1}, "Ce 4f": {"electrons_per_atom": 1.0, "centre_eV": -1.55, "lower_mark_eV": -2.9, "upper_mark_eV": -0.4}, "Mn 3d": {"electrons_per_atom": 5.3, "centre_eV": -3.09, "lower_mark_eV": -4.1, "upper_mark_eV": -1.0}, "S 3p": {"electrons_per_atom": 5.1, "centre_eV": -2.62, "lower_mark_eV": -4.0, "upper_mark_eV": -1.4}}, "shares_within_0.3_eV_of_the_valence_band_top_percent": {"S 3p": 54, "Mn 3d": 26, "Ce 4f": 11, "Ba 5d": 5, "Ce 5d": 1, "the rest": 3}, "shares_within_0.3_eV_of_the_conduction_band_bottom_percent": {"Ce 4f": 93, "S 3p": 4, "Ba 5d": 1, "Mn 3d": 1, "the rest": 1}, "shares_of_the_highest_filled_state_percent": {"S 3p": 61, "Mn 3d": 27, "Ba 5d": 4, "Ce 4f": 4, "Ce 5d": 1, "the rest": 2}, "shares_of_the_lowest_empty_state_percent": {"Ce 4f": 95, "Ba 5d": 2, "Ce 5d": 1, "the rest": 1}, "other_spins_edge_below_the_valence_band_top_eV": 1.17, "other_spins_edge_above_the_conduction_band_bottom_eV": 0.23, "top_and_bottom_have_opposite_spins": false}, "structure": {"cell": {"a": 12.027, "c": 13.704}, "sites": [["Ba", "18e", 0.3792, 0, 0.25], ["Ce", "6a", 0, 0, 0.25], ["Mn", "6b", 0, 0, 0], ["S", "36f", 0.0257, 0.1806, 0.3847]], "relaxed_in": "r²SCAN+rVV10", "starting_structure": "a guess, made by putting other elements into another crystal's structure, and relaxing or resizing it with learned potentials"}, "ground_state": {"method": "r²SCAN+rVV10", "program": "our DFT code", "energy_above_hull_meV_per_atom": 0, "magnetic_order": "ferromagnetic", "kind_of_order_is_decided_in_this_method": false}, "notes_on_the_results": {"notes": ["Part of Ce 5d lies far down, among the s bands, which pull its lower mark down to −12.4 eV, and can pull its centre too, which comes out at −4.44 eV, so neither is given as a value.", "The highest energy at which Ba 5p holds most of the states is −12.42 eV, with no empty range between that and the next filled states.", "The remaining notes are on the crystal's structure and ground state.", "The magnetic order is undecided, since the lowest states are too close to rank with confidence."]}, "run_times": {"this_property": ["Our DFT code, r²SCAN+rVV10 single point with density of states, 2 runs (22 atoms, 5×5×5 k-mesh, 7×7×7 k-mesh for the density of states, spin-polarised): 1.7 to 2.7 min each on 16 vCPUs.", "Of these, the runs added for the analysis of the shells (methods run: r²SCAN+rVV10) used 43 vCPU-minutes.", "Of these, the runs added for the analysis of the band edges (methods run: r²SCAN+rVV10) used 27 vCPU-minutes.", "A calculation may also rest on runs that weren't added for it."]}}